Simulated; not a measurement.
{"formula": "Sb4Se3S3", "space_group": "Pmc2_1", "property": "point defect", "of": {"defect": "Se vacancy", "site": ["Se", "2a", 0, 0.049, 0.6869]}, "method": {"name": "DD-RSH-CAM supercell at one k-point, with the atoms held where r²SCAN+rVV10 left them after a search in PBEsol, and corrected for its size", "program": "VASP 6.6.1, with our DFT code for the band gap and the permittivities, and pydefect 0.10.1 for the correction", "known_error": "Seven anion vacancies' levels were 0.2 eV from measured ones on average."}, "notes": ["Charges from +2 to 0 were calculated, in a supercell of 60 atoms whose images lie 11.4 Å apart. There, at one mean-value k-point, away from Γ, VASP relaxed nine defect structures with PBEsol, and then, with r²SCAN+rVV10, the best at each charge that the defect held. A relaxation stops, often at its first step in the second functional, once it is predicted to gain under 4 meV more in the first or 8 meV in the second, and that gain is counted. One that runs out of steps may have up to 50 meV left. The size correction (after Kumagai and Oba) uses a static permittivity of 12 to 130 by axis. Of three sites it is on the one that is lowest at a charge of +2, by 0.42 and 0.48 eV in PBEsol. Its other charges were started only there, and on another site its levels may differ.", "VASP then ran DD-RSH-CAM on four of the defect's structures and on the perfect cell, with the atoms held. Those are the states that were stable in r²SCAN or might become so, and the hybrid hasn't tested any other charge. The valence-band top is the perfect cell's highest level, moved by r²SCAN's step from its k-point to the true top, and the gap of 1.4 eV is DD-RSH-CAM's by our DFT code. These values leave out spin–orbit coupling, which narrows the ground state's gap by 0.05 eV. DD-RSH-CAM's share of exact exchange falls from 100% at short range to 7% at long range, which is the inverse of the crystal's electronic permittivity, and is half way between at 0.4 Å.", "The remaining notes are on the crystal's structure and ground state.", "Without spin–orbit coupling, a narrow gap in r²SCAN+rVV10 of a compound of Sb, Te, Hg or Tl can be too wide as well as too narrow."], "caution": "Some of these results are doubtful; see the notes after them.", "values": {"host_band_gap_eV": 1.44, "stable_charges": [2, 0], "further_charges_may_be_stable": true, "transition_levels": [{"charges": "+2/0", "above_valence_band_eV": 1.06, "below_conduction_band_eV": 0.37}]}, "structure": {"cell": {"a": 3.913, "b": 11.407, "c": 11.611}, "sites": [["Sb", "2a", 0, 0.0885, 0], ["Sb", "2a", 0, 0.2937, 0.3222], ["Sb", "2b", 0.5, 0.2098, 0.6225], ["Sb", "2b", 0.5, 0.4212, 0.9395], ["Se", "2a", 0, 0.049, 0.6869], ["Se", "2a", 0, 0.3815, 0.5285], ["Se", "2b", 0.5, 0.1233, 0.4152], ["S", "2a", 0, 0.3099, 0.8472], ["S", "2b", 0.5, 0.1968, 0.0932], ["S", "2b", 0.5, 0.4454, 0.2651]], "relaxed_in": "r²SCAN+rVV10", "starting_structure": "a calculated one from the Materials Project"}, "ground_state": {"method": "r²SCAN+rVV10", "program": "our DFT code", "energy_above_hull_meV_per_atom": 7, "magnetic_order": "none"}, "notes_on_the_results": {"notes": ["As the Fermi level rises through the gap, the defect's charge seems to go from +2 to 0. (+2/0) lies 1.06 eV above the valence-band top and 0.37 eV below the conduction-band bottom. It takes more than one electron at once (negative U), and there the charge +1 lies 0.30 eV higher. No negative state was found to be stable in the gap.", "Counting from the valence-band top, the study from r²SCAN+rVV10's energies, in HSE06's gap of 1.5 eV, has (+2/0) at 1.00 eV. That puts (+2/0) 0.49 eV below HSE06's conduction-band bottom.", "At a charge of +2, its 3 nearest Sb (at first 2.68 to 2.78 Å away) move by 0.2 to 0.6 Å outwards. At a charge of 0, its 3 nearest Sb (at first 2.68 to 2.78 Å away) move by up to 0.3 Å outwards and 0.6 Å inwards.", "No run was made at a negative charge, since the search stops where PBEsol shows no level of the defect's own for more electrons, so such a state isn't ruled out.", "The study in r²SCAN has these doubts, which the hybrid hasn't tested. A separate search, for the crystal's doping limits, found this defect lower, with a formation energy at the valence-band top of 2.43 eV at a charge of −1 and 3.22 eV at −2, though perhaps on another site. So a stable charge or a level may be missing or wrong here."]}, "run_times": {"this_property": ["Our DFT code, r²SCAN DFPT permittivity and Born charges with their ground state (20 atoms, 40 k-points, 160-point k-mesh for the density and further k-points of its own for the field's response): 30 min on 4 vCPUs (Intel Xeon Platinum 8375C).", "Our DFT code, RPA@r²SCAN dielectric matrix at one q-point with its ground state (20 atoms, 2 k-points, 2,162 empty bands, 100 eV screening cutoff): 2.0 min on 16 vCPUs (Intel Xeon).", "Our DFT code, DD-RSH-CAM single point (20 atoms, 32 k-points): 1.8 min on 32 vCPUs (AMD EPYC).", "Our DFT code, DD-RSH-CAM's screened stand-in single point with band energies (20 atoms, 32 k-points, bands at 2 k-points): 3.0 min on 32 vCPUs (Intel Xeon).", "Our DFT code, r²SCAN single point, 2 runs (20 atoms): 11 s (20 k-points) and 1.7 min (90 k-points) on 4 vCPUs.", "Our DFT code, r²SCAN single point with band energies, 3 runs (20 atoms): from 8 s (48 k-points, bands at 4 k-points) to 37 s (20 k-points, bands at 60 k-points) on 16 vCPUs, summing to 73 s.", "Our DFT code, r²SCAN single point with band energies (20 atoms, 20 k-points, bands at 13 k-points): 23 s on 4 vCPUs (AMD EPYC 9R45).", "Our DFT code, HSE06 single point with band energies (20 atoms, 32 k-points, bands at 2 k-points): 2.9 min on 32 vCPUs (AMD EPYC).", "Our DFT code, r²SCAN DFPT Γ-point phonons, permittivity and Born charges with their ground state (20 atoms, 40 k-points, 160-point k-mesh for the density and further k-points of its own for the field's response): 13 s on one H100 GPU.", "Our DFT code, r²SCAN DFPT Γ-point phonons with their ground state (20 atoms, 162 k-points): 4.8 min on 16 vCPUs (AMD EPYC).", "pydefect, finite-size charge corrections, 14 runs: 2 to 4 s each on 4 vCPUs, summing to 41 s.", "Its runs, timed or not, include those on the perfect crystal, and the semilocal search for the defect's structures."]}}